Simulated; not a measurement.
{"subject": "Diffusion of one In adatom at a B step (with a triangular microfacet) of Ni(111)", "series": ["Adatoms at a B step (with a triangular microfacet) of Ni(111), in which the adatom changes", "In adatoms at a B step (with a triangular microfacet) of metals' close-packed faces, in which the substrate's metal changes"], "substrate": "The cell has Ni₉₆ and one adatom, in 10.05 × 11.79 Å at 90°, and is 24.6 Å high. It was cut from the fcc crystal (a = 3.554 Å in RPBE), with close-packed rows along x, and its lowest 48 atoms are held. The slab is the vicinal (3 3 2) face, whose straight steps have no kinks and lie only five or six rows apart. In RPBE the slab's moments of over 0.3 μB are all parallel. The clean slab was relaxed in each semilocal method, also from one random shake, which found nothing lower by over 0.02 eV. No other reconstruction was tried, whatever the real face does.", "method": {"RPBE": "Plane-wave PAW in the DFT code, with a cutoff of 420 eV (the middle of a smooth one), 3 × 3 k-points centred on Γ, Gaussian smearing of 0.15 eV extrapolated to zero, and a dipole correction. Spin is collinear, with a free moment. Each site and saddle is converged to 0.03 eV/Å on DFT's own forces, and each saddle's DFT curvature along its path is negative or nearly zero, unless a doubt says otherwise. Forces had an SCF tolerance of 1e-6 eV an atom, which is looser than the default. Each energy had the default, and the program's search for lower electronic states. In a magnetic slab that search keeps the order of the slab's moments.", "r²SCAN+rVV10": "Converged in the same way at its own lattice constant (-2.5%), with a cutoff of 510 eV. Its points began at RPBE's, and it had no search of its own for other sites or paths.", "search": "The learned potential PET-OMat-S v1.0.0, corrected to this case's 34 RPBE points, proposed the structures. From 17 unlike places it found 8 sites and traced 5 paths between sites, and 3 exchanges with one surface atom, of which DFT followed the lowest if it came within about 0.6 eV of the hops. Every energy here is DFT's, but which sites a saddle joins, and the stability of each point in other directions, rest on that corrected potential.", "left_out": "The energies have no zero-point or thermal part, and no spin–orbit coupling. The cell is neutral, and the surface has no defects but those named."}, "known_errors": ["Against 5 measured barriers along steps, r²SCAN+rVV10's median error is 35% (0.27 eV), and against 10 measured Ehrlich–Schwoebel barriers it is 0.15 eV (120% of their mean size), with 0.68 eV the worst. PBEsol's are 39% and 136%, and RPBE's 30% and 98%. Always guessing the median measured value would err by 18% and 0.05 eV (44%), so both miss our marks. It was noticed afterwards that one measured descent probably counts from a trap at the step's brink. Counted so, r²SCAN+rVV10's median error falls to 0.10 eV (85%), which still misses. Real steps have kinks, at which descent can be easier. On flat faces, mostly of metals, r²SCAN+rVV10's barriers have a median error of 26% against 87 measurements, which misses our mark of 20%.", "Against 26 measured adsorption energies of metal atoms, nearly all on metals, r²SCAN+rVV10's median error is 26% (0.53 eV; always guessing the measured median gives 15%), and it binds too strongly in 21. That misses our mark of 10%.", "A harder search from other starts, begun on another potential, was made for 7 random cases of this sort (1 slower one had not ended, and may do worse). It changed none of 27 barriers by over 0.03 eV, and 1 more had a value in only one of the searches. Rearranged structures are only met by chance, and it met one over 0.1 eV below the usual search's lowest in none of those cases.", "In 4 random cases at steps, one more layer with a finer k-mesh and more vacuum changed barriers by a mean of 0.02 eV (4% of their mean size) and at most 0.05 eV, and adsorption energies by a mean of 0.01 eV (1% or less of their mean size) and at most 0.01 eV. It changed one case's Ehrlich–Schwoebel barriers by more, from +0.09 to -0.06 eV by a hop, and from -0.07 to -0.16 by exchange. Wider terraces weren't tried. "], "meanings": "An adsorption energy is from the clean slab and the free atom, and is negative where the atom binds. The terrace's hop runs along the step, between the first and second rows behind the edge's own. A barrier for descending counts from the lowest site at the brink, or from the terrace's if the brink has none. An Ehrlich–Schwoebel barrier is the descent's saddle less that of the terrace's hop. In an exchange the adatom takes the place of an atom of the edge, and pushes it out to the step's foot. Exchange on the terrace and along the foot isn't covered, though on some (100) faces it is the terrace's easier move.", "energies_eV": {"barrier for hopping on the terrace": {"RPBE": 0.026, "r²SCAN+rVV10": 0.049}, "barrier for hopping along the step's foot": {"RPBE": 0.182, "r²SCAN+rVV10": 0.236}, "barrier for descending by a hop": {"RPBE": 0.276, "r²SCAN+rVV10": 0.29}, "Ehrlich–Schwoebel barrier, by a hop": {"RPBE": 0.284}, "barrier for descending by exchange": {"RPBE": 0.474, "r²SCAN+rVV10": 0.437}, "Ehrlich–Schwoebel barrier, by exchange": {"RPBE": 0.482}, "energy at the step's foot, from the terrace": {"RPBE": -0.39}, "adsorption energy at the step's foot": {"RPBE": -3.034, "r²SCAN+rVV10": -3.943}}, "rates_per_second": {"about": "At 25, 100, 250 and 400 °C, for crossing one copy of that saddle from the site that its barrier counts from, by transition-state theory with no tunnelling or recrossing. Every method takes RPBE's prefactors, which treat the adatom alone, on a held slab, as a quantum harmonic oscillator. The prefactors haven't been checked against measurements, and an error of 0.1 eV in a barrier changes a rate 49-fold at 25 °C and 5.6-fold at 400 °C.", "hopping on the terrace": {"prefactor": "7.0e11, 7.0e11, 7.0e11, 7.0e11 (from vibrations of 0.9, 1.0 and 3.0 THz at the site, and 1.3 and 3.0 THz across the saddle)", "RPBE": "2.6e11, 3.1e11, 3.9e11, 4.5e11", "r²SCAN+rVV10": "1.0e11, 1.5e11, 2.4e11, 3.0e11"}, "hopping along the step's foot": {"prefactor": "1.3e12, 1.3e12, 1.3e12, 1.3e12 (from vibrations of 1.5, 2.5 and 3.0 THz at the site, and 2.7 and 3.0 THz across the saddle)", "RPBE": "1.1e9, 4.7e9, 2.4e10, 5.8e10", "r²SCAN+rVV10": "1.4e8, 8.7e8, 7.2e9, 2.3e10"}, "descending by a hop": {"prefactor": "6.2e11, 6.2e11, 6.2e11, 6.2e11 (from vibrations of 0.8, 1.1 and 3.0 THz at the site, and 1.4 and 3.1 THz across the saddle)", "RPBE": "1.3e7, 1.2e8, 1.4e9, 5.4e9", "r²SCAN+rVV10": "7.8e6, 7.5e7, 1.0e9, 4.2e9"}, "descending by exchange": {"prefactor": "7.0e11, 7.0e11, 7.0e11, 7.0e11 (assumed to be that for hopping on the terrace, so these rates may be tenfold off or more)", "RPBE": "6.8e3, 2.8e5, 1.9e7, 2.0e8", "r²SCAN+rVV10": "2.9e4, 8.8e5, 4.3e7, 3.8e8"}}, "sites_and_saddles_in_RPBE": {"terrace site": {"nearest_neighbours_A": "2 Ni at 2.70, 1 Ni at 2.71", "distance_beyond_the_edge's_row_A": -3.58, "height_over_the_edge's_row_A": 2.35, "most_displaced_atom_of_the_slab": "Ni, by 0.02 Å", "adatom's_Bader_charge_e": 0.41, "adatom's_Hirshfeld_moment_muB_along_the_top_layer's": -0.1, "change_in_the_work_function_eV": -0.32, "atoms_around_the_adatom_A": "In 0.00 0.00 0.00; Ni -1.27 -0.29 -2.36; Ni 1.27 -0.29 -2.36; Ni 0.00 1.85 -1.99; Ni 0.00 -2.42 -2.72; Ni -2.51 1.83 -1.99; Ni 2.51 1.83 -1.99"}, "saddle on the terrace": {"energy_over_the_terrace_site_eV": 0.026, "nearest_neighbours_A": "1 Ni at 2.64, 1 Ni at 2.65, 2 Ni at 3.14", "distance_beyond_the_edge's_row_A": -3.2, "height_over_the_edge's_row_A": 2.37, "most_displaced_atom_of_the_slab": "Ni, by 0.03 Å", "adatom's_Bader_charge_e": 0.41, "adatom's_Hirshfeld_moment_muB_along_the_top_layer's": -0.1, "change_in_the_work_function_eV": -0.33, "adatom's_rough_share_of_the_motion_along_the_path": 0.99, "atoms_around_the_adatom_A": "In 0.00 0.00 0.00; Ni 0.64 -0.67 -2.47; Ni -0.64 1.49 -2.09; Ni -1.88 -0.65 -2.42; Ni 1.87 1.46 -2.06; Ni -0.63 -2.79 -2.82; Ni 0.63 3.57 -1.77; Ni 3.15 -0.65 -2.45; Ni -3.15 1.47 -2.08"}, "site at the brink": {"energy_over_the_terrace_site_eV": 0.034, "nearest_neighbours_A": "1 Ni at 2.67, 1 Ni at 2.68, 1 Ni at 2.77", "distance_beyond_the_edge's_row_A": -1.5, "height_over_the_edge's_row_A": 2.32, "most_displaced_atom_of_the_slab": "Ni, by 0.02 Å", "adatom's_Bader_charge_e": 0.39, "adatom's_Hirshfeld_moment_muB_along_the_top_layer's": -0.1, "change_in_the_work_function_eV": -0.32, "atoms_around_the_adatom_A": "In 0.00 0.00 0.00; Ni 1.27 -0.23 -2.34; Ni -1.28 -0.23 -2.34; Ni -0.01 1.89 -2.02; Ni -0.01 -2.34 -2.69; Ni 2.50 1.88 -2.02; Ni -2.51 1.88 -2.02"}, "saddle of the descent by a hop": {"energy_over_the_terrace_site_eV": 0.31, "nearest_neighbours_A": "2 Ni at 2.61", "distance_beyond_the_edge's_row_A": 1.24, "height_over_the_edge's_row_A": 1.91, "most_displaced_atom_of_the_slab": "Ni, by 0.03 Å", "adatom's_Bader_charge_e": 0.4, "adatom's_Hirshfeld_moment_muB_along_the_top_layer's": -0.07, "change_in_the_work_function_eV": -0.4, "adatom's_rough_share_of_the_motion_along_the_path": 0.97, "atoms_around_the_adatom_A": "In 0.00 0.00 0.00; Ni -1.28 -0.88 -2.09; Ni 1.29 -0.88 -2.09; Ni 0.00 -2.98 -2.40; Ni 0.00 0.30 -3.84; Ni -3.77 -0.89 -2.09; Ni 3.77 -0.89 -2.09; Ni -1.26 2.42 -3.50; Ni 1.26 2.42 -3.50"}, "saddle of the descent by exchange": {"energy_over_the_terrace_site_eV": 0.508, "nearest_neighbours_A": "1 Ni at 2.58, 2 Ni at 2.65, 2 Ni at 3.06", "distance_beyond_the_edge's_row_A": -0.67, "height_over_the_edge's_row_A": 1.83, "most_displaced_atom_of_the_slab": "Ni, by 1.06 Å, with its neighbours 2 Ni at 2.33, 1 In at 2.58, 2 Ni at 2.59, 1 Ni at 2.65 Å", "adatom's_Bader_charge_e": 0.32, "adatom's_Hirshfeld_moment_muB_along_the_top_layer's": -0.07, "change_in_the_work_function_eV": -0.22, "adatom's_rough_share_of_the_motion_along_the_path": 0.26, "atoms_around_the_adatom_A": "In 0.00 0.00 0.00; Ni 0.00 2.03 -1.60; Ni -1.29 -1.18 -2.00; Ni 1.29 -1.18 -2.00; Ni 2.37 1.00 -1.66; Ni -2.37 1.00 -1.66; Ni 0.00 0.02 -3.78; Ni 0.00 -3.26 -2.36"}, "site at the step's foot": {"energy_over_the_terrace_site_eV": -0.39, "nearest_neighbours_A": "2 Ni at 2.70, 2 Ni at 2.75, 1 Ni at 2.77", "distance_beyond_the_edge's_row_A": 2.43, "height_over_the_edge's_row_A": 0.33, "most_displaced_atom_of_the_slab": "Ni, by 0.04 Å", "adatom's_Bader_charge_e": 0.38, "adatom's_Hirshfeld_moment_muB_along_the_top_layer's": -0.06, "change_in_the_work_function_eV": -0.1, "atoms_around_the_adatom_A": "In 0.00 0.00 0.00; Ni -1.27 1.00 -2.16; Ni 1.27 1.00 -2.16; Ni -1.25 -2.34 -0.72; Ni 1.25 -2.34 -0.72; Ni 0.00 -1.16 -2.52; Ni 0.00 3.10 -1.77; Ni -2.52 -1.14 -2.48; Ni 2.52 -1.14 -2.48"}, "saddle along the step's foot": {"energy_over_the_terrace_site_eV": -0.208, "nearest_neighbours_A": "1 Ni at 2.54, 1 Ni at 2.59", "distance_beyond_the_edge's_row_A": 2.47, "height_over_the_edge's_row_A": 0.43, "most_displaced_atom_of_the_slab": "Ni, by 0.11 Å", "adatom's_Bader_charge_e": 0.41, "adatom's_Hirshfeld_moment_muB_along_the_top_layer's": -0.05, "change_in_the_work_function_eV": -0.14, "adatom's_rough_share_of_the_motion_along_the_path": 0.99, "atoms_around_the_adatom_A": "In 0.00 0.00 0.00; Ni 0.00 1.02 -2.33; Ni 0.00 -2.46 -0.81; Ni -1.25 -1.17 -2.56; Ni 1.25 -1.17 -2.56; Ni -2.51 0.96 -2.25; Ni 2.52 0.96 -2.25; Ni -2.50 -2.37 -0.82; Ni 2.51 -2.37 -0.82; Ni -1.26 3.08 -1.89; Ni 1.27 3.08 -1.89"}}, "clean_surface": {"work_function_eV": {"RPBE": 4.65, "r²SCAN+rVV10": 4.72}, "largest_Hirshfeld_moment_of_an_atom_muB": {"RPBE": 0.78, "r²SCAN+rVV10": 0.9}}, "free_atom": {"moment_muB": {"RPBE": 1.0, "r²SCAN+rVV10": 1.0}}, "run_times": ["r²SCAN+rVV10 relaxation of a bulk metal in the DFT code (1 atoms): 9 s on 8 vCPUs (AMD EPYC).", "r²SCAN+rVV10 relaxation of a clean slab (96 atoms): 1,199 s on 16 vCPUs (AMD EPYC).", "RPBE relaxation of a bulk metal in the DFT code (1 atoms): 8 s on 8 vCPUs (AMD EPYC).", "RPBE relaxation of a clean slab, 2 runs (96 atoms): 97 to 498 s each on 16 vCPUs (AMD EPYC).", "search for sites and paths on the learned potential PET-OMat-S v1.0.0 (97 atoms): 183 s on 8 vCPUs (AMD EPYC).", "RPBE single points that steer the search in the DFT code, 8 runs (97 atoms): 15 to 27 s each on one H100.", "search for sites and paths on the learned potential PET-OMat-S v1.0.0, corrected to the DFT points so far, 3 runs (97 atoms): 148 to 391 s each on 8 vCPUs (AMD EPYC, Intel Xeon).", "RPBE points that settle a minimum, and its search for lower states, in the DFT code, 4 runs (97 atoms): 32 to 44 s each on one H100.", "RPBE points that settle a saddle, and its search for lower states, in the DFT code, 4 runs (97 atoms): 42 to 64 s each on one H100.", "RPBE single point of a clean slab, with the search for lower states, in the DFT code (96 atoms): 333 s on 16 vCPUs (AMD EPYC).", "RPBE states of a free atom in the DFT code (1 atoms): 86 s on 8 vCPUs (AMD EPYC).", "RPBE single points for the adatom's vibrations in the DFT code, 6 runs (97 atoms): 31 to 59 s each on one H100.", "r²SCAN+rVV10 single point of a clean slab, with the search for lower states, in the DFT code (96 atoms): 935 s on 16 vCPUs (AMD EPYC).", "r²SCAN+rVV10 states of a free atom in the DFT code (1 atoms): 201 s on 8 vCPUs (AMD EPYC).", "r²SCAN+rVV10 points that settle a minimum, and its search for lower states, in the DFT code, 3 runs (97 atoms): 53 to 86 s each on one H100.", "r²SCAN+rVV10 points that settle a saddle, and its search for lower states, in the DFT code, 4 runs (97 atoms): 62 to 77 s each on one H100."]}